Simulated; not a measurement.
{"formula": "Cu2InAlTe4", "space_group": "I-42m", "property": "self-trapping of a carrier as a small polaron", "of": {"carrier": "hole"}, "method": {"name": "r²SCAN+rVV10 supercell at one k-point, searched from several distortions in PBEsol, with the carrier's self-interaction avoided by taking its energy from an orbital of the distorted, neutral cell and its forces from a run with a twentieth of it", "program": "VASP 6.6.1, with our DFT code for the permittivities", "known_error": "In 34 cases in oxides and halides, of which only three were free holes, it agreed with measurement on whether a carrier traps itself."}, "notes": ["A starting distortion around a single atom was calculated for Cu and Te, and for no other element.", "The values leave out spin–orbit coupling.", "The remaining notes are on the crystal's structure and ground state.", "r²SCAN+rVV10 puts Cu's and Ag's filled d levels too high, so such a compound's gap is typically 0.6 to 1.1 eV too narrow, and can close.", "With spin–orbit coupling a gap in r²SCAN+rVV10 is usually too narrow, so it needn't be nearer the real one than the gap without."], "values": {"trapping_energy_eV": 0.0}, "structure": {"cell": {"a": 6.1, "c": 12.197}, "sites": [["Cu", "4d", 0, 0.5, 0.25], ["In", "2a", 0, 0, 0], ["Al", "2b", 0, 0, 0.5], ["Te", "8i", 0.2372, 0.2372, 0.3638]], "relaxed_in": "r²SCAN+rVV10", "starting_structure": "a calculated one from the Alexandria database"}, "ground_state": {"method": "r²SCAN+rVV10", "program": "our DFT code", "energy_above_hull_meV_per_atom": 3, "magnetic_order": "none"}, "notes_on_the_results": {"notes": ["The supercell has 48 atoms, and its images lie 11.4 Å apart. In that cell, at one mean-value k-point, away from Γ, VASP relaxed four starting distortions with PBEsol, in which none bound the hole, and then the likeliest of them with r²SCAN+rVV10. In r²SCAN+rVV10, at that k-point, the undistorted cell's highest filled orbital is 52% on Cu and 46% on Te, counting only what lies within spheres about the atoms.", "No self-trapped hole was found. From the likeliest starting structure it spread too far to count as localised in both functionals, even when the forces that it exerts on the atoms were artificially increased. So the trapping energy is given as 0. A large polaron, wider than the cell, isn't ruled out."]}, "run_times": {"this_property": ["Our DFT code, r²SCAN single point, 2 runs (8 atoms): 9 s (75 k-points) and 13 s (200 k-points) on 4 vCPUs (AMD EPYC).", "Our DFT code, r²SCAN single point with band energies, 2 runs (8 atoms, 5×5×5 k-mesh): 9 s (bands at 7 k-points) and 28 s (bands at 70 k-points) on 4 vCPUs.", "Our DFT code, r²SCAN DFPT Γ-point phonons, permittivity and Born charges with their ground state (8 atoms, 200 k-points, further k-points of its own for the field's response): 75 s on 16 vCPUs (AMD EPYC)."]}}